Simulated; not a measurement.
{"formula": "FeCO3", "space_group": "R-3c", "property": "how the gap and the moments change with volume and pressure", "method": {"name": "a calculation under pressure, starting from the crystal as relaxed in r²SCAN+D3", "program": "our DFT code", "run_in": "r²SCAN+D3", "as_run": ["Our DFT code calculated the response to pressure, in r²SCAN+D3."], "in_general": "The crystal is held at 2% less and more volume, or 1% if its gap is narrow, with its shape and atoms relaxed, in the ground state's own method and magnetic order. The gap is that method's own, and not a hybrid's. No slope counts where the two sides differ widely, as when another band edge or spin state takes over. Our DFT code or VASP gives each cell's forces, stress, moments and levels. Our DFT code relaxes the atoms, and our own scripts do so for VASP, whose stress they correct for its cutoff. They also choose the cells and take differences."}, "notes": ["Our DFT code calculated the response to pressure, in r²SCAN+D3."], "caution": "Some of these results are doubtful; see the notes after them.", "structure": {"cell": {"a": 4.67, "c": 15.171}, "sites": [["Fe", "6b", 0, 0, 0], ["C", "6a", 0, 0, 0.25], ["O", "18e", 0.2753, 0, 0.25]], "relaxed_in": "r²SCAN+D3", "starting_structure": "a measured one from the Crystallography Open Database"}, "values": {"gap's_slope_with_the_logarithm_of_the_volume_in_eV": 1.94, "gap's_slope_with_pressure_in_meV_per_GPa": -15.7, "least_direct_gap's_slope_with_the_logarithm_of_the_volume_in_eV": 1.7, "growth_of_the_moments_for_1%_more_volume_in_%": 0.1, "bulk_modulus_under_hydrostatic_pressure_in_GPa": 124}, "notes_on_the_results": {"notes": ["Under pressure: with 2% less and more volume (steps of 0.02 in ln V), and the shape and atoms relaxed, in the same magnetic order, the pressure changes by +2.60 and −2.36 GPa, which is a bulk modulus of 124 GPa. Each 1% of volume changes a by 0.21% and c by 0.60%.", "The r²SCAN+D3 gap changes by −40 meV when squeezed and by +37 meV when stretched, so dE/d ln V is 1.94 eV and dE/dP is −15.7 meV per GPa.", "The least direct gap changes by −35 meV when squeezed and by +33 meV when stretched, so its dE/d ln V is 1.70 eV and its dE/dP is −13.7 meV per GPa.", "The integral of the spin density's size, which is 0.77 μB per atom, changes by −0.20% when squeezed and by +0.19% when stretched, so d ln m/d ln V is 0.10."], "on_the_method": {"caveats": ["D3's coefficients change steeply with this crystal's size, which may have given it a false cell, energy, modulus or magnetic order."]}}, "run_times": {"this_calculation": ["Our DFT code, r²SCAN+D3 relaxation in a fixed cell, 10 runs (10 atoms, 432 k-points, spin-polarised): from 54 s (1 step) to 5.3 min (5 steps) on 16 vCPUs, summing to 26 min.", "Our DFT code, r²SCAN+D3 relaxation in a fixed cell (10 atoms, 432 k-points, spin-polarised, 8 steps): 5.8 min on 32 vCPUs (AMD EPYC).", "Our DFT code, r²SCAN+D3 relaxation in a fixed cell, with its SCF unconverged, 3 runs (10 atoms, 432 k-points, spin-polarised): 49 to 99 s each on 16 vCPUs (AMD EPYC), summing to 3.4 min.", "Our DFT code, r²SCAN+D3 single point with band energies, 4 runs (10 atoms, 432 k-points, spin-polarised): from 26 s (bands at 156 k-points) to 2.9 min (bands at 154 k-points) on 16 vCPUs, summing to 5.6 min.", "Together these used 12 vCPU-hours."]}}